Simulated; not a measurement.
{"formula": "Hf6MnSe2", "space_group": "P-62m", "property": "magnetic ground state among collinear orders", "method": {"name": "r²SCAN", "program": "dft", "known_error": "On metals of V to Ni other than oxides and halides in our tests, it told rightly whether a magnet has a net moment or is an antiferromagnet in 82 of 96, made strong magnets' net moments 14% too large on average, and gave moments to 13 of 22 that have no magnetic order. Its competing phases and elements may have used any of our builds. Put on one zero, their energies agreed within 0.13 meV per atom in nine of ten, but about one magnetic run in fifty ended in another state."}, "notes": ["The moments are spins alone, and a site's is that within a sphere whose radius is about 0.4 of its atom's shortest bond.", "A label such as Hf1 counts that element's sites, in the structure's order.", "The values with spin–orbit coupling rest on a further run, with no atom moved and the spins started along c. All the others leave it out.", "Moments that are too large can reverse the polarisation's sign, as they do in iron.", "In our tests r²SCAN made most magnetic metals' net moments too large, a few by over half. A weak moment can be several times too large, and even a large one may not be real."], "caution": "Some of these results are doubtful; see the notes after them.", "values": {"magnetic_order": "ferromagnetic", "kind_of_order_is_decided_in_this_method": true, "net_moment_μB_per_formula_unit": 2.1, "magnetisation_T": 0.14, "site_moments_μB": {"Hf1": 0.04, "Hf2": -0.04, "Mn": 2.07}, "spin_polarisation_at_fermi_level_percent": -2, "with_spin_orbit": {"sizes_of_spin_moments_μB": {"Mn": 2.1}, "net_spin_moment_μB_per_formula_unit": 2.03}, "without_it_on_the_same_k_points": {"sizes_of_spin_moments_μB": {"Mn": 2.11}, "net_spin_moment_μB_per_formula_unit": 2.07}, "list_of_orders": [{"order": "parallel spins", "energy_meV_per_magnetic_atom": 0}, {"order": "spins opposed in none of the Mn–Mn pairs at 3.54 Å and 2/3 at 7.44 Å", "energy_meV_per_magnetic_atom": 6.8}, {"order": "spins opposed in half of the Mn–Mn pairs at 3.54 Å and 2/3 at 7.44 Å", "energy_meV_per_magnetic_atom": 100}, {"order": "spins opposed in half of the Mn–Mn pairs at 3.54 Å and none at 7.44 Å", "energy_meV_per_magnetic_atom": 101}, {"order": "spins opposed in all of the Mn–Mn pairs at 3.54 Å and 2/3 at 7.44 Å", "energy_meV_per_magnetic_atom": 146}]}, "structure": {"cell": {"a": 7.443, "c": 3.545}, "sites": [["Hf", "3f", 0.4117, 0, 0], ["Hf", "3g", 0.753, 0, 0.5], ["Mn", "1a", 0, 0, 0], ["Se", "2d", "1/3", "2/3", 0.5]], "relaxed_in": "r²SCAN", "starting_structure": "a calculated one from the Open Quantum Materials Database"}, "ground_state": {"method": "r²SCAN", "program": "dft", "energy_above_hull_meV_per_atom": 111}, "notes_on_the_results": {"notes": ["By their coarse meshes of k-points, the list's energies can be several meV off.", "The polarisation is averaged over about 0.1 eV, and is negative since it favours the minority spin.", "This is the lowest state found from 11 collinear starts. The list's distances and energies, per Mn, are from rougher runs with fewer k-points, on the structure relaxed from parallel spins. With the two compared states relaxed and with the full k-points, the best other state lies 18.5 meV per Mn higher. The list leaves out further states, from +160 up."]}}